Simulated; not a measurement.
{"subject": "Diffusion of one Cu adatom at an A step (with a square microfacet) of Rh(111)", "series": ["Adatoms at an A step (with a square microfacet) of Rh(111), in which the adatom changes", "Cu adatoms at an A step (with a square microfacet) of metals' close-packed faces, in which the substrate's metal changes"], "substrate": "The cell has Rh₈₀ and one adatom, in 10.69 × 11.02 Å at 90°, and is 24.1 Å high. It was cut from the fcc crystal (a = 3.780 Å in PBEsol), with close-packed rows along x, and its lowest 40 atoms are held. The slab is the vicinal (3 2 2) face, whose straight steps have no kinks and lie only four or five rows apart. The clean slab was relaxed in each semilocal method, also from one random shake, which found nothing lower by over 0.02 eV. No other reconstruction was tried, whatever the real face does.", "method": {"PBEsol": "Plane-wave PAW in the DFT code, with a cutoff of 420 eV (the middle of a smooth one), 3 × 3 k-points centred on Γ, Gaussian smearing of 0.15 eV extrapolated to zero, and a dipole correction. Sites and saddles were run without spin, unless a test of each found a lower magnetic state. Each site and saddle is converged to 0.03 eV/Å on DFT's own forces, and each saddle's DFT curvature along its path is negative or nearly zero, unless a doubt says otherwise. Forces had an SCF tolerance of 1e-6 eV an atom, which is looser than the default. Each energy had the default, and the program's search for lower electronic states. In a magnetic slab that search keeps the order of the slab's moments.", "r²SCAN+rVV10": "Converged in the same way at its own lattice constant (+0.2%), with a cutoff of 450 eV. Its points began at PBEsol's, and it had no search of its own for other sites or paths.", "RPBE": "Converged in the same way at its own lattice constant (+1.9%), with a cutoff of 420 eV. Its points began at PBEsol's, and it had no search of its own for other sites or paths.", "search": "The learned potential PET-MAD-S v1.6.0 and then PET-OMAD-S v1.0.0, corrected to this case's 35 PBEsol points, proposed the structures. From 18 unlike places it found 6 sites and traced 4 paths between sites, and 3 exchanges with one surface atom, of which DFT followed the lowest if it came within about 0.6 eV of the hops. Every energy here is DFT's, but which sites a saddle joins, and the stability of each point in other directions, rest on that corrected potential.", "left_out": "The energies have no zero-point or thermal part, and no spin–orbit coupling. The cell is neutral, and the surface has no defects but those named."}, "known_errors": ["Against 5 measured barriers along steps, r²SCAN+rVV10's median error is 35% (0.27 eV), and against 10 measured Ehrlich–Schwoebel barriers it is 0.15 eV (120% of their mean size), with 0.68 eV the worst. PBEsol's are 39% and 136%, and RPBE's 30% and 98%. Always guessing the median measured value would err by 18% and 0.05 eV (44%), so both miss our marks. It was noticed afterwards that one measured descent probably counts from a trap at the step's brink. Counted so, r²SCAN+rVV10's median error falls to 0.10 eV (85%), which still misses. Real steps have kinks, at which descent can be easier. On flat faces, mostly of metals, r²SCAN+rVV10's barriers have a median error of 26% against 87 measurements, which misses our mark of 20%.", "Against 26 measured adsorption energies of metal atoms, nearly all on metals, r²SCAN+rVV10's median error is 26% (0.53 eV; always guessing the measured median gives 15%), and it binds too strongly in 21. That misses our mark of 10%.", "A harder search from other starts, begun on another potential, was made for 7 random cases of this sort (1 slower one had not ended, and may do worse). It changed none of 27 barriers by over 0.03 eV, and 1 more had a value in only one of the searches. Rearranged structures are only met by chance, and it met one over 0.1 eV below the usual search's lowest in none of those cases.", "In 4 random cases at steps, one more layer with a finer k-mesh and more vacuum changed barriers by a mean of 0.02 eV (4% of their mean size) and at most 0.05 eV, and adsorption energies by a mean of 0.01 eV (1% or less of their mean size) and at most 0.01 eV. It changed one case's Ehrlich–Schwoebel barriers by more, from +0.09 to -0.06 eV by a hop, and from -0.07 to -0.16 by exchange. Wider terraces weren't tried. "], "meanings": "An adsorption energy is from the clean slab and the free atom, and is negative where the atom binds. The terrace's hop runs along the step, between the first and second rows behind the edge's own. A barrier for descending counts from the lowest site at the brink, or from the terrace's if the brink has none. An Ehrlich–Schwoebel barrier is the descent's saddle less that of the terrace's hop. In an exchange the adatom takes the place of an atom of the edge, and pushes it out to the step's foot. Exchange on the terrace and along the foot isn't covered, though on some (100) faces it is the terrace's easier move.", "doubts": ["Some of these results are doubtful; see the notes after them."], "energies_eV": {"barrier for hopping on the terrace": {"PBEsol": 0.118, "r²SCAN+rVV10": 0.119, "RPBE": 0.098}, "barrier for hopping along the step's foot": {"PBEsol": 0.523, "r²SCAN+rVV10": 0.501, "RPBE": 0.426}, "barrier for descending by a hop": {"PBEsol": 0.44, "r²SCAN+rVV10": 0.445, "RPBE": 0.328}, "Ehrlich–Schwoebel barrier, by a hop": {"PBEsol": 0.342, "r²SCAN+rVV10": 0.378, "RPBE": 0.251}, "barrier for descending by exchange": {"PBEsol": 0.872, "r²SCAN+rVV10": 0.767, "RPBE": 0.785}, "Ehrlich–Schwoebel barrier, by exchange": {"PBEsol": 0.774, "r²SCAN+rVV10": 0.699, "RPBE": 0.708}, "energy at the step's foot, from the terrace": {"PBEsol": -0.875, "r²SCAN+rVV10": -0.882, "RPBE": -0.681}, "adsorption energy at the step's foot": {"PBEsol": -4.281, "r²SCAN+rVV10": -4.324, "RPBE": -3.253}}, "agreement_between_methods": ["The barrier for hopping along the step's foot spans 0.097 eV among these 3 methods, or 20% of their mean size.", "The adsorption energy at the step's foot spans 1.071 eV among these 3 methods, or 27% of their mean size.", "Of descent by a hop and descent by exchange, descent by a hop is lower in PBEsol, r²SCAN+rVV10 and RPBE.", "They agree on the sign of each energy that more than one of them gives."], "rates_per_second": {"about": "At 25, 100, 250 and 400 °C, for crossing one copy of that saddle from the site that its barrier counts from, by transition-state theory with no tunnelling or recrossing. Every method takes PBEsol's prefactors, which treat the adatom alone, on a held slab, as a quantum harmonic oscillator. The prefactors haven't been checked against measurements, and an error of 0.1 eV in a barrier changes a rate 49-fold at 25 °C and 5.6-fold at 400 °C.", "hopping on the terrace": {"prefactor": "2.0e12, 2.0e12, 2.0e12, 2.0e12 (from vibrations of 2.7, 2.7 and 6.0 THz at the site, and 3.6 and 6.0 THz across the saddle)", "note": "The barrier is under 3 kT from 250 °C in PBEsol, r²SCAN+rVV10 and RPBE. The motion is then no longer by separate hops, and the rate is only a scale.", "PBEsol": "2.0e10, 5.0e10, 1.4e11, 2.6e11", "r²SCAN+rVV10": "1.9e10, 4.9e10, 1.4e11, 2.5e11", "RPBE": "4.4e10, 9.4e10, 2.3e11, 3.7e11", "fastest_over_slowest": "2.3, 1.9, 1.6, 1.4"}, "hopping along the step's foot": {"prefactor": "5.2e12, 5.2e12, 5.2e12, 5.2e12 (from vibrations of 3.7, 4.0 and 5.5 THz at the site, and 2.6 and 6.1 THz across the saddle)", "PBEsol": "7.6e3, 4.5e5, 4.7e7, 6.3e8", "r²SCAN+rVV10": "1.8e4, 8.9e5, 7.7e7, 9.2e8", "RPBE": "3.3e5, 9.2e6, 4.1e8, 3.3e9", "fastest_over_slowest": "44, 20, 8.6, 5.3"}, "descending by a hop": {"prefactor": "2.1e12, 2.1e12, 2.1e12, 2.1e12 (from vibrations of 2.5, 2.8 and 6.0 THz at the site, and 3.4 and 5.8 THz across the saddle)", "PBEsol": "7.7e4, 2.4e6, 1.2e8, 1.1e9", "r²SCAN+rVV10": "6.3e4, 2.0e6, 1.1e8, 9.7e8", "RPBE": "6.0e6, 7.8e7, 1.4e9, 7.3e9", "fastest_over_slowest": "95, 38, 13, 7.5"}, "descending by exchange": {"prefactor": "2.0e12, 2.0e12, 2.0e12, 2.0e12 (assumed to be that for hopping on the terrace, so these rates may be tenfold off or more)", "PBEsol": "3.6e-3, 3.3e0, 7.9e3, 5.9e5", "r²SCAN+rVV10": "2.1e-1, 8.7e1, 8.1e4, 3.6e6", "RPBE": "1.1e-1, 4.9e1, 5.4e4, 2.6e6", "fastest_over_slowest": "60, 26, 10, 6.1"}}, "sites_and_saddles_in_PBEsol": {"terrace site": {"nearest_neighbours_A": "3 Rh at 2.47", "distance_beyond_the_edge's_row_A": -3.76, "height_over_the_edge's_row_A": 1.97, "most_displaced_atom_of_the_slab": "Rh, by 0.04 Å", "adatom's_Bader_charge_e": 0.18, "adatom's_Hirshfeld_moment_muB": 0.0, "change_in_the_work_function_eV": -0.3, "atoms_around_the_adatom_A": "Cu 0.00 0.00 0.00; Rh 1.37 0.40 -2.02; Rh -1.37 0.40 -2.02; Rh 0.00 -1.91 -1.57; Rh 2.67 -1.87 -1.58; Rh -2.67 -1.87 -1.58; Rh 0.00 2.67 -2.47"}, "saddle on the terrace": {"energy_over_the_terrace_site_eV": 0.118, "nearest_neighbours_A": "2 Rh at 2.40", "distance_beyond_the_edge's_row_A": -3.36, "height_over_the_edge's_row_A": 1.98, "most_displaced_atom_of_the_slab": "Rh, by 0.07 Å", "adatom's_Bader_charge_e": 0.18, "adatom's_Hirshfeld_moment_muB": 0.0, "change_in_the_work_function_eV": -0.31, "adatom's_rough_share_of_the_motion_along_the_path": 0.98, "atoms_around_the_adatom_A": "Cu 0.00 0.00 0.00; Rh 0.68 0.82 -2.15; Rh -0.72 -1.54 -1.69; Rh 1.97 -1.46 -1.64; Rh -2.00 0.77 -2.08; Rh 0.66 -3.71 -1.28; Rh 3.34 0.78 -2.12; Rh -3.37 -1.48 -1.68; Rh -0.68 3.07 -2.58; Rh 0.65 -1.15 -3.94"}, "site at the brink": {"energy_over_the_terrace_site_eV": 0.021, "nearest_neighbours_A": "2 Rh at 2.46, 1 Rh at 2.49", "distance_beyond_the_edge's_row_A": -1.5, "height_over_the_edge's_row_A": 1.95, "most_displaced_atom_of_the_slab": "Rh, by 0.04 Å", "adatom's_Bader_charge_e": 0.15, "adatom's_Hirshfeld_moment_muB": 0.0, "change_in_the_work_function_eV": -0.29, "atoms_around_the_adatom_A": "Cu 0.00 0.00 0.00; Rh -1.37 0.36 -2.02; Rh 1.37 0.36 -2.02; Rh 0.00 -1.90 -1.61; Rh 0.00 2.60 -2.45; Rh -2.67 -1.86 -1.61; Rh 2.68 -1.86 -1.61"}, "saddle of the descent by a hop": {"energy_over_the_terrace_site_eV": 0.46, "nearest_neighbours_A": "2 Rh at 2.40", "distance_beyond_the_edge's_row_A": 0.82, "height_over_the_edge's_row_A": 1.8, "most_displaced_atom_of_the_slab": "Rh, by 0.04 Å", "adatom's_Bader_charge_e": 0.12, "adatom's_Hirshfeld_moment_muB": 0.0, "change_in_the_work_function_eV": -0.28, "adatom's_rough_share_of_the_motion_along_the_path": 0.99, "atoms_around_the_adatom_A": "Cu 0.00 0.00 0.00; Rh 1.37 0.47 -1.91; Rh -1.37 0.47 -1.91; Rh 0.00 2.65 -2.32; Rh 1.34 -1.58 -3.58; Rh -1.34 -1.58 -3.58; Rh 0.00 0.68 -4.13"}, "saddle of the descent by exchange": {"energy_over_the_terrace_site_eV": 0.893, "nearest_neighbours_A": "1 Rh at 2.35, 1 Rh at 2.39, 1 Rh at 2.59, 1 Rh at 2.62", "distance_beyond_the_edge's_row_A": -0.54, "height_over_the_edge's_row_A": 1.16, "most_displaced_atom_of_the_slab": "Rh, by 1.40 Å, with its neighbours 1 Cu at 2.35, 1 Rh at 2.37, 1 Rh at 2.40, 1 Rh at 2.73, 1 Rh at 2.78 Å", "adatom's_Bader_charge_e": 0.1, "adatom's_Hirshfeld_moment_muB": 0.0, "change_in_the_work_function_eV": -0.06, "adatom's_rough_share_of_the_motion_along_the_path": 0.39, "atoms_around_the_adatom_A": "Cu 0.00 0.00 0.00; Rh -1.11 -1.90 -0.84; Rh 1.06 1.56 -1.47; Rh -1.65 1.44 -1.40; Rh 2.31 -0.73 -0.99; Rh 1.00 -0.52 -3.20; Rh -3.19 -0.70 -0.97; Rh -1.64 -0.55 -3.15; Rh -0.26 -2.86 -2.84; Rh -0.33 1.76 -3.67; Rh -0.33 3.71 -1.87"}, "site at the step's foot": {"energy_over_the_terrace_site_eV": -0.875, "nearest_neighbours_A": "2 Rh at 2.48, 2 Rh at 2.59, 1 Rh at 2.64", "distance_beyond_the_edge's_row_A": 2.23, "height_over_the_edge's_row_A": -0.07, "most_displaced_atom_of_the_slab": "Rh, by 0.05 Å", "adatom's_Bader_charge_e": 0.16, "adatom's_Hirshfeld_moment_muB": 0.0, "change_in_the_work_function_eV": -0.06, "atoms_around_the_adatom_A": "Cu 0.00 0.00 0.00; Rh 1.38 0.17 -2.06; Rh -1.38 0.17 -2.06; Rh 1.34 2.19 -0.36; Rh -1.34 2.19 -0.36; Rh 0.00 -2.08 -1.63; Rh 0.00 2.44 -2.57; Rh -2.68 -2.09 -1.67; Rh 2.68 -2.09 -1.67"}, "saddle along the step's foot": {"energy_over_the_terrace_site_eV": -0.352, "nearest_neighbours_A": "1 Rh at 2.35, 1 Rh at 2.67, 1 Rh at 2.69, 1 Rh at 2.70", "distance_beyond_the_edge's_row_A": 2.73, "height_over_the_edge's_row_A": -0.08, "most_displaced_atom_of_the_slab": "Rh, by 0.14 Å", "adatom's_Bader_charge_e": 0.18, "adatom's_Hirshfeld_moment_muB": 0.0, "change_in_the_work_function_eV": -0.12, "adatom's_rough_share_of_the_motion_along_the_path": 0.98, "atoms_around_the_adatom_A": "Cu 0.00 0.00 0.00; Rh 0.00 0.69 -2.25; Rh 0.00 2.63 -0.46; Rh 1.33 -1.59 -1.72; Rh -1.34 -1.59 -1.72; Rh 2.68 0.65 -2.12; Rh -2.68 0.65 -2.12; Rh 2.67 2.67 -0.45; Rh -2.68 2.67 -0.45; Rh 0.00 -3.89 -1.30; Rh 1.34 2.93 -2.66; Rh -1.35 2.93 -2.66"}}, "clean_surface": {"work_function_eV": {"PBEsol": 5.1, "r²SCAN+rVV10": 5.03, "RPBE": 4.79}, "largest_Hirshfeld_moment_of_an_atom_muB": {"PBEsol": 0.0, "r²SCAN+rVV10": 0.74, "RPBE": 0.0}}, "free_atom": {"moment_muB": {"PBEsol": 1.0, "r²SCAN+rVV10": 1.0, "RPBE": 1.0}}, "notes_on_the_results": {"doubts": ["The clean slab is magnetic in r²SCAN+rVV10 (up to 0.74 μB on an atom), but not in PBEsol and RPBE. That magnetism may be an error of the functional, which its values then carry."]}, "run_times": ["r²SCAN+rVV10 relaxation of a bulk metal in the DFT code (1 atoms): 9 s on 8 vCPUs (AMD EPYC).", "r²SCAN+rVV10 relaxation of a clean slab (80 atoms): 2,381 s on 16 vCPUs (AMD EPYC).", "PBEsol relaxation of a bulk metal in the DFT code (1 atoms): 8 s on 8 vCPUs (AMD EPYC).", "PBEsol relaxation of a clean slab, 2 runs (80 atoms): 177 to 420 s each on 16 vCPUs (AMD EPYC).", "search for sites and paths on the learned potential PET-MAD-S v1.6.0 (81 atoms): 274 s on 8 vCPUs (Intel Xeon).", "PBEsol single points that steer the search in the DFT code, 3 runs (81 atoms): 162 to 373 s each on 16 vCPUs (AMD EPYC, AMD EPYC 9755, Intel Xeon).", "search for sites and paths on the learned potential PET-OMAD-S v1.0.0, corrected to the DFT points so far, 2 runs (81 atoms): 206 to 247 s each on 8 vCPUs (AMD EPYC).", "PBEsol points that settle a minimum, and its search for lower states, in the DFT code, 3 runs (81 atoms): 436 to 755 s each on 16 vCPUs (AMD EPYC, AMD EPYC 9755).", "PBEsol points that settle a saddle, and its search for lower states, in the DFT code, 4 runs (81 atoms): 426 to 1,176 s each on 16 vCPUs (AMD EPYC, Intel Xeon).", "PBEsol single point of a clean slab, with the search for lower states, in the DFT code (80 atoms): 501 s on 16 vCPUs (AMD EPYC).", "PBEsol states of a free atom in the DFT code (1 atoms): 11 s on 8 vCPUs (AMD EPYC).", "PBEsol single points for the adatom's vibrations in the DFT code, 6 runs (81 atoms): 161 to 438 s each on 16 vCPUs (AMD EPYC, AMD EPYC 9755, Intel Xeon).", "r²SCAN+rVV10 single point of a clean slab, with the search for lower states, in the DFT code (80 atoms): 631 s on 16 vCPUs (AMD EPYC).", "r²SCAN+rVV10 states of a free atom in the DFT code (1 atoms): 31 s on 8 vCPUs (AMD EPYC).", "r²SCAN+rVV10 points that settle a minimum, and its search for lower states, in the DFT code, 3 runs (81 atoms): 528 to 921 s each on 16 vCPUs (AMD EPYC, Intel Xeon 6975P-C).", "r²SCAN+rVV10 points that settle a saddle, and its search for lower states, in the DFT code, 4 runs (81 atoms): 716 to 1,875 s each on 16 vCPUs (AMD EPYC, AMD EPYC 9755, Intel Xeon).", "RPBE relaxation of a bulk metal in the DFT code (1 atoms): 8 s on 8 vCPUs (AMD EPYC).", "RPBE relaxation of a clean slab, 2 runs (80 atoms): 194 to 525 s each on 16 vCPUs (AMD EPYC).", "RPBE single point of a clean slab, with the search for lower states, in the DFT code (80 atoms): 476 s on 16 vCPUs (AMD EPYC).", "RPBE states of a free atom in the DFT code (1 atoms): 11 s on 8 vCPUs (AMD EPYC).", "RPBE points that settle a minimum, and its search for lower states, in the DFT code, 3 runs (81 atoms): 426 to 1,233 s each on 16 vCPUs (AMD EPYC, Intel Xeon).", "RPBE points that settle a saddle, and its search for lower states, in the DFT code, 4 runs (81 atoms): 470 to 1,179 s each on 16 vCPUs (AMD EPYC, Intel Xeon)."]}